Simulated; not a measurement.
{"formula": "Sr2CuO2(CO3)", "space_group": "I4/m", "property": "relaxed structure and formation energy", "method": {"name": "r²SCAN", "program": "dft", "known_error": "On oxides and halides in our tests, it missed measured formation enthalpies by 0.07 eV per atom and volumes by 1% on average. Its competing phases and elements may have used any of our builds. Put on one zero, their energies agreed within 0.13 meV per atom in nine of ten, but about one magnetic run in fifty ended in another state."}, "notes": ["A learned potential took the relaxation's first steps, and DFT finished it. No distortion of lower symmetry was looked for, except any that an order of spins or orbitals brings, so the crystal may be unstable against one.", "The hull is built from a list of measured and predicted phases of these elements, in the same method. Most of those were relaxed by a learned potential and then loosely by DFT, which in a few left the potential's cell as it was.", "In our tests the cohesive energies of 22 transition metals missed by 0.4 eV per atom on average, and a compound carries its elements' errors in proportion.", "A label such as Sr1 counts that element's sites, in the structure's order.", "r²SCAN can choose the wrong magnetic order, or give one to a crystal that really has none."], "caution": "Some of these results are doubtful; see the notes after them.", "values": {"formation_energy_eV_per_atom": -2.208, "energy_above_hull_meV_per_atom": 23, "cohesive_energy_eV_per_atom": 5.46, "band_gap_eV": 0.54, "gap_is_direct": false, "least_direct_gap_eV": 1.26, "density_g_per_cm3": 4.81, "volume_Å3_per_atom": 12.68, "magnetic_order": "antiferromagnetic", "kind_of_order_is_decided_in_this_method": true, "net_moment_μB_per_formula_unit": 0.0, "dimensions_of_bonding": 3, "is_polar": false, "nearest_neighbours_Å": {"C–O": 1.28, "Cu–O": 1.95, "Sr–O": 2.5}, "neighbours": {"Sr1": "8 O (4 at 2.57 and 4 at 2.90 Å) [distorted SrO₈ cube; 4 more O at 3.36 Å]", "Sr2": "8 O (4 at 2.55 and 4 at 2.58 Å)", "Sr3": "8 O at 2.50 to 2.80 Å [2 more O at 3.27 Å]", "Cu": "6 O (4 at 1.95 and 2 at 2.71 Å) [CuO₄ square]", "C": "3 O (2 at 1.28 and 1 at 1.30 Å)", "O1": "1 C at 1.30 Å and 4 Sr (2 at 2.80 and 2 at 2.90 Å)", "O2": "2 Cu at 1.95 Å (171° apart) and 4 Sr at 2.50 to 2.70 Å", "O3": "1 C at 1.28 Å, 2 Sr at 2.55 and 2.63 Å and 1 Cu at 2.71 Å"}, "shortest_distances_of_other_pairs_Å": {"Sr–Cu": 3.15, "Sr–Sr": 3.36, "Cu–Cu": 3.89}, "lowest_mixture_of_other_formulas": [{"formula": "SrCO3", "space_group": "Pnma", "share_of_atoms": 0.556, "formation_energy_eV_per_atom": -2.464, "structure_is_from": "the Materials Project"}, {"formula": "SrCuO2", "space_group": "Cmcm", "share_of_atoms": 0.444, "formation_energy_eV_per_atom": -1.941, "structure_is_from": "the Materials Project"}], "energy_above_that_mixture_meV_per_atom": 23}, "structure": {"cell": {"a": 7.788, "c": 15.052}, "sites": [["Sr", "4e", 0, 0, 0.1285], ["Sr", "4e", 0, 0, 0.3518], ["Sr", "8g", 0, 0.5, 0.1357], ["Cu", "8f", 0.25, 0.25, 0.25], ["C", "8h", 0.2448, 0.2641, 0], ["O", "8h", 0.0784, 0.2659, 0], ["O", "16i", 0.0001, 0.2499, 0.2397], ["O", "16i", 0.1744, 0.2368, 0.4258]], "relaxed_in": "r²SCAN", "before_relaxation": {"source": "a calculated one from the Alexandria database", "space_group": "I4/m", "cell": {"a": 7.868, "c": 15.297}, "sites": [["Sr", "4e", 0, 0, 0.1291], ["Sr", "4e", 0, 0, 0.3519], ["Sr", "8g", 0, 0.5, 0.1357], ["Cu", "8f", 0.25, 0.25, 0.25], ["C", "8h", 0.2499, 0.263, 0], ["O", "8h", 0.0837, 0.2662, 0], ["O", "16i", 0.0001, 0.2496, 0.2394], ["O", "16i", 0.1688, 0.2388, 0.4263]]}}, "notes_on_the_results": {"notes": ["Through its 8 O, Sr1 shares faces with 2 Sr, edges with 4 Sr and 4 Cu, and corners with 8 Sr and 4 C. Through its 8 O, Sr2 shares faces with 1 Sr and 4 Cu, edges with 4 Sr, and corners with 4 Sr and 4 C. Through its 8 O, Sr3 shares faces with 1 Sr and 2 Cu, edges with 5 Sr and 2 Cu, and corners with 6 Sr and 4 C. Through its 6 O, Cu shares faces with 4 Sr, edges with 4 Sr, and corners with 4 Cu (Cu–O–Cu 171°) and 2 C. Through its 3 O, C shares corners with 8 Sr and 2 Cu.", "The formation energy is relative to fcc Sr (ferromagnetic in r²SCAN, unlike the real metal; the moments lower that metal by about 8 meV per Sr atom), fcc Cu, graphite and O₂ molecules.", "Another structure of this formula, one from the Materials Project in space group I-4, is level with the crystal, and has nearly the same volume.", "The band gap is indirect, from the zone-boundary point k = (0.5, 0.5, 0) to the zone-boundary point k = (0, 0, 1). The least direct gap lies at Γ. Here k is in the reciprocal axes of the conventional cell.", "Without a U, the gap in r²SCAN of a compound with moments on an open d shell can be several times too narrow."]}, "run_times": {"relaxation_and_ground_state": ["The learned potential PET-MAD, first guess at the structure, which DFT may not use (36 atoms): 15 s on 4 vCPUs (Intel Xeon).", "r²SCAN single point, 23 runs: from 9 s (36 atoms, 3×3×3 k-mesh, spin-polarised) to 3.1 min (72 atoms, 64 k-points, spin-polarised, light settings) on 16 vCPUs, summing to 16 min.", "r²SCAN relaxation, 6 runs (36 atoms, spin-polarised): from 26 s (5×5×5 k-mesh, 6 steps) to 1.7 min (5×5×5 k-mesh, 5 steps) on 16 vCPUs, summing to 5.3 min.", "r²SCAN single point (36 atoms, 75 k-points, spin-polarised, light settings): 1.8 min on 16 vCPUs (Intel Xeon).", "r²SCAN single point with band energies, 2 runs (36 atoms, 5×5×5 k-mesh, spin-polarised): 71 s (bands at 111 k-points) and 76 s (bands at 74 k-points) on 16 vCPUs (Intel Xeon).", "Together these used 6.8 vCPU-hours."]}}